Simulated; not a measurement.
{"formula": "TlPbMnCl6", "space_group": "P1", "property": "orbital make-up of the electronic states", "method": {"name": "r²SCAN+U+rVV10 (U = 1.7 eV on Mn), with Löwdin's projections of the states", "program": "our DFT code", "known_error": "In our tests on eleven compounds of Cr to Ni, VASP's U, which acts on other orbitals than our DFT code's, gave the d states 1 to 9 points more of the valence edge, in one made the lowest empty state another band's, and moved the d states' centre up by up to 0.4 eV and the anion's p down by up to 0.6 in the five where those were compared, while another choice of orbitals often changes a share by 10 to 60% of itself."}, "notes": ["Our DFT code projects the states on free atoms' orbitals, made orthogonal by Löwdin's method, and our own script averages over energy, so counts and shares are approximate.", "A shell's centre is the mean energy of the middle 80% of its filled states, over all its element's atoms, and its marks are the means around their 10% and 90% points. Its count includes its share of the bonds, so a formally empty shell has one too.", "Energies are from the valence-band top, and states are counted down to −12 eV, or −17 for Tl 6s, Tl 6p, Pb 6s, Pb 6p and Cl 3p. A shell may have gaps between its marks, so its centre is a mean and needn't be a level. Weight in a distant band can pull a mark far out, and the centre too.", "The U lowers the filled states of the shell that it acts on and raises the empty ones, so these figures depend on its size.", "The shares of the highest filled and the lowest empty state are means over any states that are degenerate with them. Those within 0.3 eV can differ, since a flatter band nearby can outweigh that state.", "The rest of the states lies in shells that aren't named, such as most elements' outer s, or in no orbital, as between the atoms. Most metals' empty p shells aren't projected on, so their neighbours' counts and shares take in part of that weight.", "These states are calculated without spin–orbit coupling, which would split Pb 6p and Tl 6p.", "The remaining notes are on the crystal's structure and ground state.", "In our tests on five chlorides and bromides, the gap in r²SCAN with a U was up to 1.5 eV too narrow.", "r²SCAN+U+rVV10 can choose the wrong magnetic order, or give one to a crystal that really has none.", "With a U, an order of the d orbitals can distort a crystal far more than it really does."], "caution": "The crystal's structure or ground state is in some doubt; see the notes after the results.", "values": {"filled_shells": {"Tl 6s": {"electrons_per_atom": 2.0, "centre_eV": -2.74, "lower_mark_eV": -4.6, "upper_mark_eV": -0.3}, "Tl 6p": {"electrons_per_atom": 0.8, "centre_eV": null, "lower_mark_eV": null, "upper_mark_eV": -1.2}, "Pb 6s": {"electrons_per_atom": 2.0, "centre_eV": -6.32, "lower_mark_eV": -7.4, "upper_mark_eV": -1.2}, "Pb 6p": {"electrons_per_atom": 1.2, "centre_eV": null, "lower_mark_eV": null, "upper_mark_eV": -1.3}, "Mn 3d": {"electrons_per_atom": 5.1, "centre_eV": -3.71, "lower_mark_eV": -4.7, "upper_mark_eV": -1.4}, "Cl 3p": {"electrons_per_atom": 5.4, "centre_eV": -2.02, "lower_mark_eV": -4.0, "upper_mark_eV": -0.7}}, "shares_within_0.3_eV_of_the_valence_band_top_percent": {"Cl 3p": 71, "Mn 3d": 13, "Tl 6s": 13, "Pb 6s": 1, "Tl 6p": 1, "the rest": 1}, "shares_within_0.3_eV_of_the_conduction_band_bottom_percent": {"Cl 3p": 57, "Mn 3d": 38, "Tl 6p": 1, "Tl 6s": 1, "the rest": 3}, "shares_of_the_highest_filled_state_percent": {"Cl 3p": 67, "Tl 6s": 20, "Mn 3d": 11, "the rest": 1}, "shares_of_the_lowest_empty_state_percent": {"Cl 3p": 54, "Mn 3d": 39, "Tl 6p": 2, "Tl 6s": 1, "Pb 6p": 1, "the rest": 4}, "other_spins_edge_below_the_valence_band_top_eV": 0.21, "other_spins_edge_above_the_conduction_band_bottom_eV": 2.4, "top_and_bottom_have_opposite_spins": false}, "structure": {"cell": {"a": 5.622, "b": 6.657, "c": 6.931, "alpha": 61.7, "beta": 88.31, "gamma": 89.59}, "sites": [["Tl", "1a", 0, 0, 0], ["Pb", "1a", 0.3909, 0.3452, 0.2909], ["Mn", "1a", 0.2741, 0.6792, 0.6462], ["Cl", "1a", 0.0113, 0.456, 0.021], ["Cl", "1a", 0.0305, 0.5522, 0.4636], ["Cl", "1a", 0.0381, 0.0019, 0.5407], ["Cl", "1a", 0.4927, 0.3568, 0.744], ["Cl", "1a", 0.4968, 0.7865, 0.8561], ["Cl", "1a", 0.508, 0.9278, 0.2866]], "relaxed_in": "r²SCAN+U+rVV10 (U = 1.7 eV on Mn)", "starting_structure": "a calculated one from the Alexandria database"}, "ground_state": {"method": "r²SCAN+U+rVV10", "program": "our DFT code", "energy_above_hull_meV_per_atom": 61, "magnetic_order": "ferromagnetic"}, "notes_on_the_results": {"notes": ["Part of Tl 6p lies far down, among the s bands, which pull its lower mark down to −14.8 eV, and can pull its centre too, which comes out at −5.48 eV, so neither is given as a value.", "Part of Pb 6p lies far down, among the s bands, which pull its lower mark down to −14.4 eV, and can pull its centre too, which comes out at −4.23 eV, so neither is given as a value.", "The remaining notes are on the crystal's structure and ground state.", "The crystal's relaxation began in space group C2 with 9 atoms in the primitive cell, and didn't keep that symmetry.", "The electrons with a U may settle in several states, and this is the lowest that a search found in this cell."]}, "run_times": {"this_property": ["Our DFT code, r²SCAN+U+rVV10 single point with density of states (18 atoms, 75 k-points, 400-point k-mesh for the density of states, spin-polarised): 4.9 min on 16 vCPUs (AMD EPYC)."]}}